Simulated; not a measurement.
{"formula": "Ca2Rh5GaP2", "space_group": "P4/mbm", "property": "optical response and colour of a metal", "method": {"name": "r²SCAN", "program": "dft", "known_error": "In our tests on 21 metals, its reflectance near 633 nm missed the measured one by 4 percentage points in the median, but by 19 to 28 in copper, TiN and AuAl₂, and in an earlier test by 38 in VN."}, "notes": ["The spectrum is that of independent particles, without local fields or spin–orbit coupling. The free electrons' damping isn't calculated, but taken as 0.1 eV. The transitions between bands are smeared by 0.1 eV, and their lifetimes, which would smooth peaks and dips, are left out.", "A reflectance is a flat surface's at normal incidence, and the colour is that of its mirror reflection in daylight. They and ε are means over polarisations. The film is free-standing and has that mean ε, and the sunlight is AM1.5G. The sphere is far smaller than the wavelength, and a value for a range is a mean over photon energy.", "The lowest plasmon is taken as the first energy at which ε₁ rises through zero with an ε₂ under 2, or under 5 if that zero is sharp. The strongest peak of energy loss can lie far higher. Over 8 eV ε₁ often grazes zero, so the plasmon can be many eV wide, and another zero could have counted. Its energy hasn't been tested against measurement."], "structure": {"cell": {"a": 9.65, "c": 3.357}, "sites": [["Ca", "4g", 0.1733, 0.6733, 0], ["Rh", "2c", 0, 0.5, 0.5], ["Rh", "8j", 0.0699, 0.2141, 0.5], ["Ga", "2a", 0, 0, 0], ["P", "4g", 0.3737, 0.8737, 0]], "relaxed_in": "r²SCAN", "starting_structure": "a calculated one from the Alexandria database"}, "values": {"unscreened_plasma_energy_of_free_electrons_eV": 3.32, "least_unscreened_plasma_energy_over_polarisations_eV": 1.9, "polarisation_of_plasmon_and_onset": "along c", "lowest_plasmon_eV": 18.01, "interband_onset_eV": null, "reflectance_percent": {"450 nm": 48, "550 nm": 52, "633 nm": 51, "650 nm": 52}, "permittivity_at_633_nm": {"ε1": 1.5, "ε2": 18}, "interband_ε2": {"0.5 eV": 37, "0.75 eV": 32, "1 eV": 31, "1.25 eV": 24, "1.5 eV": 21, "2 eV": 17, "3 eV": 9.8, "5 eV": 7.3}, "colour_CIELAB": {"L*": 77, "a*": -3, "b*": 4, "C*": 4}, "sunlight_absorbed_by_an_opaque_piece_percent": 46, "daylight_through_a_10_nm_film_percent": 26, "width_of_hyperbolic_range_eV": 0.0, "absorption_of_a_small_sphere_in_water_um2_per_um3": {"400 to 700 nm": 18, "700 to 1350 nm": 5.3}, "mean_interband_ε2_from_800_to_2500_nm": 28}, "ground_state": {"method": "r²SCAN", "program": "dft", "energy_above_hull_meV_per_atom": 36, "magnetic_order": "none"}, "notes_on_the_results": {"notes": ["The free electrons' plasma energy is 3.32 eV (1.9 across c and 5.1 along c). The plasmon is given for light polarised along c, where the crystal conducts best. That polarisation's ε₁ first rises through zero at 3.06 eV, but with an ε₂ of 7.6 that is too damped to count as a plasmon. The lowest zero that is sharp, or has little loss, is the plasmon at 18.01 eV.", "Up to 8 eV, the mean ε₂ of the transitions between bands has a local peak of 11 at 4.1 eV. For light polarised along c, the ε₂ of the transitions between bands is already over 1 at 0.3 eV, the lowest energy that is looked at, so no onset is given. A clear window, in which it stays under 1 just above the plasmon, is looked for only where the plasmon lies under 5 eV.", "At 633 nm, by axis, ε is 4.9 + 17i across c and −5.3 + 19i along c. Depending on the polarisation, it reflects 48% across c and 59% along c, a contrast of 11 points.", "The absorption of a small sphere of it in water has no strong, clear peak between 0.5 and 5 eV, but rises to 53 μm² per μm³ by 5 eV. The sphere's plasmon needs ε₁ near −3.5 and a small ε₂.", "From 0.3 eV, the lowest energy that is looked at, to 2.68 eV, ε₁ is negative for one polarisation and positive for another, and that is the widest of several such stretches. But to count as hyperbolic it has to be larger in size than ε₂ in both, and no such range is 0.05 eV wide. Within that stretch it comes nearest at 1.36 eV, where ε is 11 + 21i across c and −15 + 25i along c."]}, "run_times": {"this_property": ["r²SCAN single point with independent-particle optics (20 atoms, 224 k-points, 112-point k-mesh for the optics, 296 bands, k·p interpolation between the k-points): 6.2 min on 4 vCPUs (Intel Xeon)."]}}